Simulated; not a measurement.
{"formula": "BaSr2Ga4", "space_group": "Immm", "property": "surface energy and work function", "of": {"face": "(0 0 1)", "termination": "Sr, with Ga at 0.96 Å beneath it as cut"}, "method": {"name": "r²SCAN on a slab", "program": "dft", "known_error": "In our r²SCAN tests, work functions were 0.2 eV too low on average and up to 0.7 (37 faces of 16 crystals), and five elements' mean surface energies within 21% of measurement; compounds' are untested."}, "notes": ["The surface stress is rough: in our test on one face of a metal, it went from 0.8 to 1.9 N/m with the mesh and the thickness.", "The cut breaks 18.3 Sr–Sr (4.18 Å) and 9.1 Sr–Ga (3.50 Å) bonds per nm², for the two new faces together.", "The slab is bare and stoichiometric. A learned potential (PET-OMat) chose its cut and starting positions, from which r²SCAN relaxed it. A reconstruction may have been missed, and no other thickness was tried."], "values": {"surface_energy_J_per_m2": 0.43, "work_function_eV": 2.5, "tensile_surface_stress_averaged_over_directions_N_per_m": 0.9, "outer_atoms_move_out_from_slab_middle_A": {"Sr": 0.02}}, "structure": {"cell": {"a": 4.408, "b": 4.972, "c": 19.357}, "sites": [["Ba", "2a", 0, 0, 0], ["Sr", "4j", 0.5, 0, 0.1843], ["Ga", "4i", 0, 0, 0.432], ["Ga", "4j", 0.5, 0, 0.3654]], "relaxed_in": "r²SCAN", "starting_structure": "a calculated one from the Alexandria database", "slab": {"atoms": 14, "thickness_A": 19.4, "surface_cell": {"a": 4.41, "b": 4.97, "gamma": 90.0}}}, "ground_state": {"method": "r²SCAN", "program": "dft", "energy_above_hull_meV_per_atom": 31, "magnetic_order": "none"}, "run_times": {"this_property": ["The learned potential PET-OMat, first guess at the structure, which DFT may not use (7 atoms): 11 s on 4 vCPUs (AMD EPYC).", "The learned potential PET-OMat, screening and relaxations of candidate slabs, 3 runs (at most 112 atoms): from 29 s (1 face) to 2.6 min (13 faces) on 16 vCPUs, summing to 4.1 min.", "r²SCAN relaxation in a fixed cell, 5 runs (cell with vacuum): from 35 s (14 atoms, 72 k-points, 4 steps) to 4.9 min (56 atoms, 18 k-points, 6 steps) on 16 vCPUs (Intel Xeon), summing to 12 min.", "r²SCAN single point, 10 runs: from 11 s (14 atoms, 143 k-points, cell with vacuum) to 3.7 min (56 atoms, 39 k-points, cell with vacuum) on 16 vCPUs, summing to 14 min.", "Together these used 8.2 vCPU-hours.", "These runs were for 5 cuts of its faces together."]}}